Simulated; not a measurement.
{"formula": "MgAg3ZnAl", "space_group": "Cmcm", "property": "orbital make-up of the electronic states", "method": {"name": "r²SCAN, with Löwdin's projections of the states", "program": "our DFT code", "known_error": "In our tests on 61 crystals, our DFT code and VASP agreed within 0.05 eV on a centre and 1 point on a share nine times in ten, but another choice of orbitals often changes a share by 10 to 60% of itself, and typically moves a centre by 0.1 eV, or by 0.3 for an early metal's d and 0.7 for a metal's p."}, "notes": ["Our DFT code projects the states on free atoms' orbitals, made orthogonal by Löwdin's method, and our own script averages over energy, so counts and shares are approximate.", "A shell's centre is the mean energy of the middle 80% of its filled states, over all its element's atoms, and its marks are the means around their 10% and 90% points. Its count includes its share of the bonds, so a formally empty shell has one too.", "In our tests against measurement (in arXiv:1505.05245 and arXiv:2007.11150), r²SCAN put the d states of Zn and Cd 1.6 to 3.2 eV too high.", "Energies are from the Fermi level, and states are counted down to −12 eV, or −17 for Zn 3d and Al 3p. A shell may have gaps between its marks, so its centre is a mean and needn't be a level. Weight in a distant band can pull a mark far out, and the centre too.", "Densities of states are of both spins, and are converged to about 5%, except beside narrow peaks and in dips. Those at the Fermi level are averaged over about 0.1 eV, so beside a steep edge they take in its tail."], "caution": "Some of these results are doubtful; see the notes after them.", "structure": {"cell": {"a": 4.032, "b": 11.956, "c": 8.24}, "sites": [["Mg", "4c", 0, 0.1765, 0.25], ["Ag", "4c", 0, 0.8478, 0.25], ["Ag", "8f", 0, 0.3417, 0.505], ["Zn", "4c", 0, 0.5023, 0.25], ["Al", "4a", 0, 0, 0]], "relaxed_in": "r²SCAN", "starting_structure": "a calculated one from the Alexandria database"}, "values": {"filled_shells": {"Ag 4d": {"electrons_per_atom": 9.8, "centre_eV": -5.52, "lower_mark_eV": -6.6, "upper_mark_eV": -4.4}, "Zn 3d": {"electrons_per_atom": 10.0, "centre_eV": -7.86, "lower_mark_eV": -8.0, "upper_mark_eV": -7.2}, "Al 3p": {"electrons_per_atom": 3.1, "centre_eV": -3.49, "lower_mark_eV": -7.4, "upper_mark_eV": -0.6}}, "states_at_the_fermi_level_per_eV_per_atom": 0.26, "mean_states_per_eV_per_atom_in_ranges_from_the_fermi_level": {"−1.5 to 0 eV": 0.28, "−0.3 to 0 eV": 0.26, "0 to 0.3 eV": 0.25, "0 to 1.5 eV": 0.26}, "shares_at_the_fermi_level_percent": {"Al 3p": 34, "Ag 4d": 7, "the rest": 58}, "states_at_the_fermi_level_per_eV_per_atom_of_its_element": {"Ag 4d": 0.037, "Zn 3d": 0.007, "Al 3p": 0.53}}, "ground_state": {"method": "r²SCAN", "program": "our DFT code", "energy_above_hull_meV_per_atom": 33, "magnetic_order": "none"}, "notes_on_the_results": {"notes": ["Within 1.5 eV of the Fermi level the density of states, per eV and atom and averaged over about 0.1 eV, is highest (0.32) at +1.45 eV. Within 1.5 eV of the Fermi level it is lowest (0.23) at +0.40 eV.", "The rest of the states lies in shells that aren't named, such as most elements' outer s, or in no orbital, as between the atoms. At the Fermi level it is so large that the named shells are a poor description. Most metals' empty p shells aren't projected on, so their neighbours' counts and shares take in part of that weight.", "The remaining notes are on the crystal's structure and ground state.", "The crystal's relaxation moved far from the starting structure."]}, "run_times": {"this_property": ["Our DFT code, r²SCAN single point with density of states (12 atoms, 405 k-points, 2,312-point k-mesh for the density of states): 36 s on 16 vCPUs (AMD EPYC)."]}}